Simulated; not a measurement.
{"formula": "MnRu2", "space_group": "Cmcm", "property": "altermagnetism and spin splitting", "method": {"name": "r²SCAN", "program": "dft", "known_error": "Its classing of a given order agreed with a second analysis for all 137 antiferromagnets in our tests, so it is as sure as the calculated order and structure."}, "notes": ["The remaining notes are on the crystal's structure and ground state.", "r²SCAN can give a metal moments that are too large, or that the real one lacks, and can choose the wrong order.", "r²SCAN's large moments on Mn made several metals' volumes over 5% too large in our tests."], "values": {"is_altermagnet": false, "largest_spin_moment_within_a_sphere_μB": 3.39}, "structure": {"cell": {"a": 2.737, "b": 13.789, "c": 4.274}, "sites": [["Mn", "4c", 0, 0.0581, 0.25], ["Ru", "4c", 0, 0.3898, 0.25], ["Ru", "4c", 0, 0.7243, 0.25]], "relaxed_in": "r²SCAN", "starting_structure": "a calculated one from the Alexandria database"}, "ground_state": {"method": "r²SCAN", "program": "dft", "energy_above_hull_meV_per_atom": 35, "magnetic_order": "antiferromagnetic"}, "notes_on_the_results": {"notes": ["In the calculated order, spins are opposed in all of the Mn–Mn pairs at 2.67 Å and in all at 2.74 Å. The real crystal's pattern can be another.", "It isn't an altermagnet, since a translation takes one spin's atoms to the other's, which makes the two spins' bands the same at every k-point. None of the orders that were searched is one."]}}